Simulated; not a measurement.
{"formula": "BaAl2Si2O8", "space_group": "P-3", "property": "elastic stiffness", "method": {"name": "r²SCAN, from the stresses under strains of about 1% with the atoms relaxed, at 0 K", "program": "dft", "known_error": "In our tests of r²SCAN on semiconductors and insulators without moments, the bulk modulus was typically 6% from the measured one (167 crystals), and the shear modulus 4%, mostly too high (57)."}, "notes": ["The constants are the independent ones, in Voigt's notation, with x along a and y in the plane of a and b.", "The first three moduli are a polycrystal's, as Hill's means of Reuss's and Voigt's bounds, and they give the sound speeds and the Debye temperature. The hydrostatic bulk modulus is a single crystal's, in the limit of zero pressure. The minimum conductivity is Cahill's estimate of what vibrations alone would carry in the same solid fully disordered, at high temperature, and isn't the crystal's.", "An elastically stable crystal can still have unstable vibrations.", "The remaining notes are on the crystal's structure and ground state.", "The gap in r²SCAN is typically 20 to 30% too narrow, by our tests."], "values": {"bulk_modulus_GPa": 88.7, "shear_modulus_GPa": 37.9, "young_modulus_GPa": 99.6, "poisson_ratio": 0.31, "elastically_stable": true, "elastic_constants_GPa": {"C11": 174, "C12": 68.4, "C13": 54.3, "C33": 117, "C44": 26.7, "C14": 1.1, "C15": -6.7}, "density_g_per_cm3": 3.28, "hydrostatic_bulk_modulus_GPa": 86.5, "bulk_modulus_bounds_GPa": [86.5, 90.9], "shear_modulus_bounds_GPa": [35.5, 40.4], "universal_anisotropy_index": 0.74, "bulk_over_shear_modulus": 2.34, "young_moduli_along_x_y_z_GPa": [133, 133, 92.3], "linear_compressibilities_along_x_y_z_per_TPa": [2.79, 2.79, 5.98], "longitudinal_sound_speed_km_per_s": 6.52, "transverse_sound_speed_km_per_s": 3.4, "mean_sound_speed_km_per_s": 3.81, "debye_temperature_K": 463, "minimum_lattice_thermal_conductivity_W_per_m_K": 1.2}, "measured": ["Measured on BaAl2Si2O8 (celsian, C2/c): Poisson's ratio 0.32 (298 K).", "Measured on BaAl2Si2O8 (celsian, C2/c): Young's modulus 100 GPa (ceramic, 298 K, flexural modulus, flexure).", "Measured on BaAl2Si2O8 (celsian, C2/c): Young's modulus 100 GPa (ceramic).", "Measured on BaAl2Si2O8 (celsian, C2/c): density 3.37 g/cm³ (from specific gravity).", "Measured on BaAl2Si2O8 (celsian, C2/c): density 3.37 g/cm³ (given as specific gravity).", "Measured on BaAl2Si2O8 (celsian, monoclinic, C2/c): density 3.4 g/cm³."], "structure": {"cell": {"a": 5.299, "c": 7.822}, "sites": [["Ba", "1a", 0, 0, 0], ["Al", "2d", "1/3", "2/3", 0.2951], ["Si", "2d", "1/3", "2/3", 0.7158], ["O", "2d", "1/3", "2/3", 0.5128], ["O", "6g", 0.0112, 0.4387, 0.7925]], "relaxed_in": "r²SCAN", "starting_structure": "a calculated one from the Materials Project"}, "ground_state": {"method": "r²SCAN", "program": "dft", "energy_above_hull_meV_per_atom": 0, "magnetic_order": "none"}, "run_times": {"this_property": ["r²SCAN relaxation in a fixed cell for the elastic constants, 5 runs (13 atoms, 150 k-points): from 14 s (3 steps) to 33 s (6 steps) on 16 vCPUs (AMD EPYC), summing to 2.0 min."]}}